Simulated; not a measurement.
{"formula": "BaSi6N8", "space_group": "Imm2", "property": "surface energy and band edges", "of": {"face": "(1 0 1)", "terminations": ["2 Si, with 2 N at 0.11 Å and N at 0.64 Å beneath it as cut", "N, with 2 Si at 0.11 Å beneath it as cut"]}, "method": {"name": "r²SCAN on a slab", "program": "dft"}, "notes": ["The slab's two sides differ, so its energy and stress are their means, and any pair of numbers is in the order of the terminations.", "The slab is bare and stoichiometric. A learned potential (PET-OMat) chose its cut.", "The remaining notes are on the crystal's structure and ground state.", "The gap in r²SCAN is typically 20 to 30% too narrow, by our tests."], "caution": "Some of these results are doubtful; see the notes after them.", "structure": {"cell": {"a": 7.938, "b": 9.356, "c": 4.841}, "sites": [["Ba", "2a", 0, 0, 0], ["Si", "4d", 0, 0.3715, 0.4835], ["Si", "8e", 0.2011, 0.3392, 0.9884], ["N", "4c", 0.2154, 0, 0.5445], ["N", "4d", 0, 0.3176, 0.1386], ["N", "8e", 0.1794, 0.2982, 0.6371]], "relaxed_in": "r²SCAN", "starting_structure": "a calculated one from the Materials Project", "slab": {"atoms": 75, "thickness_A": 20.7, "surface_cell": {"a": 6.59, "b": 6.6, "gamma": 90.4}}}, "values": {"mean_surface_energy_J_per_m2": null, "ionisation_energy_eV": null, "electron_affinity_eV": null}, "ground_state": {"method": "r²SCAN", "program": "dft", "energy_above_hull_meV_per_atom": 0, "magnetic_order": "none"}, "notes_on_the_results": {"notes": ["As cut, the slab has an electric field inside, from a polar cut or from charge that passes between its sides, and it wasn't relaxed. Another termination of this face needn't have one. Such a field tilts a slab's levels, and makes its energy depend on its thickness. So its figures are unreliable, and none is given as a value.", "The cut breaks 9.2 Si–N (1.75 Å) and 4.6 Ba–N (2.79 to 3.14 Å) bonds per nm², for the two new faces together."], "on_the_method": {"known_error": "None applies, since it gives no value."}}, "run_times": {"this_property": ["The learned potential PET-OMat, first guess at the structure, which DFT may not use (15 atoms): 12 s on 4 vCPUs (AMD EPYC).", "The learned potential PET-OMat, screening and relaxations of candidate slabs, 4 runs (at most 128 atoms): from 3.3 min (1 face) to 9.4 min (12 faces) on 16 vCPUs, summing to 22 min.", "r²SCAN single point, 12 runs: from 9 s (60 atoms, 4 k-points, cell with vacuum) to 6.8 min (150 atoms, 45 k-points, cell with vacuum) on 16 vCPUs, summing to 23 min.", "r²SCAN single point, 13 runs: from 10 s (15 atoms, 96 k-points) to 3.9 min (30 atoms, 576 k-points) on 4 vCPUs, summing to 12 min.", "r²SCAN single point, 2 runs (cell with vacuum): 4 s (75 atoms, 16 k-points) and 5 s (150 atoms, 9 k-points) on one H100 GPU.", "r²SCAN relaxation in a fixed cell, 2 runs (60 atoms, cell with vacuum): 71 s (6 k-points, 7 steps) and 7.0 min (8 k-points, 6 steps) on 4 vCPUs (AMD EPYC).", "r²SCAN relaxation in a fixed cell (90 atoms, 6 k-points, cell with vacuum, 6 steps): 5 s on one H100 GPU.", "r²SCAN relaxation in a fixed cell, 3 runs (cell with vacuum): from 24 s (45 atoms, 12 k-points, 6 steps) to 57 s (90 atoms, 8 k-points, 7 steps) on 16 vCPUs (Intel Xeon), summing to 2.0 min.", "r²SCAN single point with band energies, 3 runs (cell with vacuum): from 51 s (75 atoms, 15 k-points, bands at 22 k-points) to 2.4 min (90 atoms, 10 k-points, bands at 18 k-points) on 16 vCPUs (Intel Xeon), summing to 4.9 min.", "r²SCAN single point with band energies, 2 runs (15 atoms, bands at 1 k-point): 4 s (45 k-points) and 5 s (32 k-points) on 4 vCPUs (Intel Xeon).", "HSE06 single point with band energies (15 atoms, 32 k-points, bands at 2 k-points): 14 s on 16 vCPUs (AMD EPYC).", "HSE06 single point, 3 runs (cell with vacuum): from 46 s (60 atoms, 3 k-points) to 96 s (45 atoms, 6 k-points) on 16 vCPUs (Intel Xeon), summing to 3.2 min.", "Together these used 16 vCPU-hours and 15 s of an H100.", "These runs were for 7 cuts of its faces together."]}}